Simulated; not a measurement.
{"formula": "Zr5Rh4Zn", "space_group": "P4/mmm", "property": "plasma frequency and Fermi velocity", "method": {"name": "r²SCAN", "program": "The DFT code and BoltzTraP2 26.3.1", "known_error": "In our tests on 28 metals, its plasma frequencies missed the measured ones by 13% in the median and were mostly too high, most of all in the magnets Fe and FeSn, at 1.7 and 2.6 times the measured."}, "notes": ["BoltzTraP2 interpolated the bands from 1834 irreducible k-points. The sums over the Fermi surface are at 300 K, without spin–orbit coupling. The plasma frequency is Drude's, unscreened. All electrons are taken to have one mean free path λ, which isn't calculated. Correlations that make electrons heavier are left out."], "structure": {"cell": {"a": 3.347, "c": 15.871}, "sites": [["Zr", "1a", 0, 0, 0], ["Zr", "2g", 0, 0, 0.1992], ["Zr", "2g", 0, 0, 0.397], ["Rh", "2h", 0.5, 0.5, 0.099], ["Rh", "2h", 0.5, 0.5, 0.2981], ["Zn", "1d", 0.5, 0.5, 0.5]], "relaxed_in": "r²SCAN", "starting_structure": "a calculated one from the Alexandria database"}, "values": {"plasma_frequency_eV": 4.83, "rms_fermi_velocity_1e5_m_per_s": 4.59, "resistivity_times_mean_free_path_1e-16_ohm_m2": 10.1, "lowest_plasma_frequency_eV": 3.14, "highest_plasma_frequency_eV": 5.48, "resistivity_times_mean_free_path_along_best_axis_1e-16_ohm_m2": 7.96, "resistivity_times_mean_free_path_along_worst_axis_1e-16_ohm_m2": 22.5}, "ground_state": {"method": "r²SCAN", "program": "dft", "energy_above_hull_meV_per_atom": 60, "magnetic_order": "none"}, "notes_on_the_results": {"notes": ["The plasma frequency is 5.48 eV in the ab plane and 3.14 along c, with a root mean square of 4.83. On their own k-mesh, these sums have 0.75 states per eV and atom at the Fermi level.", "The resistivity times λ is 7.96 × 10⁻¹⁶ Ω m² in the ab plane and 22.5 along c, with a harmonic mean of 10.1."]}, "run_times": {"this_property": ["r²SCAN single point with band energies (10 atoms, 288 k-points, bands at 56 k-points): 16 s on 4 vCPUs (AMD EPYC).", "r²SCAN single point with band energies, 9 runs (10 atoms, 288 k-points): from 10 s (bands at 128 k-points) to 46 s (bands at 917 k-points) on 16 vCPUs, summing to 3.1 min.", "BoltzTraP2, band interpolation and Boltzmann transport, 5 runs (10 atoms, 9 bands): from 6 s (128 irreducible k-points) to 34 s (1,834 irreducible k-points) on 4 vCPUs (AMD EPYC), summing to 68 s.", "Together these used 55 vCPU-minutes."]}}